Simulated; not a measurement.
{"reaction": "TiBr4 + H2 → TiHBr3 + HBr", "what": "Exchange of Br in titanium tetrabromide with H2, in the gas", "about": "Each species is calculated as one uncharged molecule in vacuum, in its lowest form found, whatever its form in a real solid, liquid or vapour. Molecules are chosen to fill series, and some have never been made.", "series": ["Exchange of Br in MBr4 with H2, in the gas", "Exchange of X in TiX4 with H2, in the gas", "Exchange of Br in TiBr4 with a co-reactant, in the gas"], "method": {"program": "The DFT code, in Gaussian basis sets, with all electrons and scalar relativity (X2C).", "structures": "Shapes, conformers and spins were searched with the learned potential OrbMol-v2. The lowest few of each spin were then relaxed in PBE0-D3(BJ), which also gave the harmonic vibrations. That used x2c-TZVPPall on C and H, and the energies' basis on other atoms.", "energies": "Single points on those structures, each with a search for lower electronic states, in x2c-TZVPPall (quadruple zeta from K on) with added diffuse functions, and with no counterpoise correction. Open shells are unrestricted, and so is a singlet where that lowers it. Each species has the spin that is lowest in ωB97M-V, which is the main method. ωB97M(2) is a double hybrid.", "CCSD(T)": "On restricted Hartree–Fock orbitals, in x2c-TZVPPall, plus MP2's change on going to x2c-QZVPPall with added diffuse functions. Hf to Hg instead have cc-pwCVTZ-PP and cc-pwCVQZ-PP, with core potentials. The valence is correlated, with any shells just under it, and the rest is frozen. It isn't extrapolated to a complete basis.", "thermal_terms": "An ideal gas at 1 bar, of rigid rotors with PBE0-D3(BJ)'s unscaled harmonic vibrations. The entropy of modes under about 100 cm⁻¹ is damped by Grimme's formula. Only one conformer counts, so entropies and free energies of floppy molecules are rough. All the methods share these terms, and the spin–orbit shift.", "charges_and_bond_orders": "Intrinsic charges and spin populations come from the DFT code's own form of intrinsic atomic orbitals, and bond orders are Wiberg–Mayer indices in similar orbitals.", "spin_orbit_coupling": "Only degenerate radicals' first-order lowering is counted, from their PBE0 orbitals, or for a free atom from the DFT code's built-in PBE atom."}, "check_against_measurements": "This reaction counts as unchecked, as the check had too few cases like it. On 30 measured exchange enthalpies (nearly all the mean, per ligand, of replacing all of a centre's halides, methyls or hydrides with HF or water), ωB97M-V is off by a mean of 5 kJ/mol (11%), and passes the marks that were set beforehand.", "check_of_the_search": "Of 139 random reactions that were searched again, with 2.5 times the effort and other random starts, 0 of 263 species and 2 of 32 saddles came out over 4 kJ/mol lower. The largest fall in a barrier was 41 kJ/mol (13%). The reaction enthalpies moved by a mean of 0.1 kJ/mol (0.04%). That leaves out 1 whose repeat hadn't ended.", "products_less_reactants": {"enthalpy_at_298_K_kJ_per_mol": {"ωB97M-V": 151.7, "PBE0-D3(BJ)": 167.4, "r²SCAN-D4": 182.5, "ωB97M(2)": 179.6, "CCSD(T)": 168.9}, "agreement": "The 5 values agree on its sign. They span 31 kJ/mol, or 20% of ωB97M-V's.", "its_parts_kJ_per_mol": {"ωB97M-V electronic energy": 152.2, "spin–orbit shift": 0.0, "PBE0-D3(BJ) zero-point energy": 3.1, "heating to 298 K": -3.6}, "PBE0-D3(BJ)_entropy_at_298_K_J_per_mol_K": 46, "ωB97M-V_Gibbs_energy_at_1_bar_kJ_per_mol": {"298 K": 138, "500 K": 128, "700 K": 118}, "D3(BJ)_dispersion's_part_of_PBE0's_value_kJ_per_mol": 7.3}, "barrier": {"path": "One step, in the reactant's spin, in which one molecule of the co-reactant binds to the centre, and passes a hydrogen to the leaving ligand's donor atom. No other mechanism was searched, and one may be faster.", "search": "It's the lowest found in 16 tries with the learned potential OrbMol-v2, refined in PBE0-D3(BJ). It was followed downhill to both sides in PBE0-D3(BJ) too.", "check_against_measurements": "This kind of step is unchecked, as the check had no such case. A check on 9 measured activation energies (of β-hydride elimination from alkyls of B, Al and Ga, and of the decay of SiH4, Si2H6 and GeH4) missed its marks, as only 5 gave a saddle in PBE0. With ωB97M-V added for such saddles, 9 of the same cases give one, and ωB97M-V is off by a mean of 10 kJ/mol (6.3%), and most on Si2H6, whose saddle lies under its products. Its changes between like molecules are 83% off, and too few are clear for a verdict.", "from_the_separate_reactants_to_the_saddle_without_tunnelling": {"enthalpy_at_298_K_kJ_per_mol": {"ωB97M-V": 166.0, "PBE0-D3(BJ)": 163.7, "r²SCAN-D4": 174.1, "ωB97M(2)": 185.1, "CCSD(T)": 176.6}, "agreement": "The 5 values agree on its sign. They span 21 kJ/mol, or 13% of ωB97M-V's.", "its_parts_kJ_per_mol": {"ωB97M-V electronic energy": 166.7, "spin–orbit shift": 0.0, "PBE0-D3(BJ) zero-point energy": 6.1, "heating to 298 K": -6.8}, "PBE0-D3(BJ)_entropy_at_298_K_J_per_mol_K": -98, "ωB97M-V_Gibbs_energy_at_1_bar_kJ_per_mol": {"298 K": 195, "500 K": 216, "700 K": 238}, "D3(BJ)_dispersion's_part_of_PBE0's_value_kJ_per_mol": -3.9}, "saddle_in_PBE0-D3(BJ)": {"imaginary_wavenumber_cm⁻¹": 76, "breaking": [{"bond": "H–H", "length_Å": 1.406, "order": 0.13}, {"bond": "Ti–Br", "length_Å": 3.277, "order": 0.18}], "forming": [{"bond": "Br–H", "length_Å": 1.479, "order": 0.79}, {"bond": "Ti–H", "length_Å": 1.703, "order": 0.7}], "moving_hydrogen's_intrinsic_charge_e": 0.14, "centre's_intrinsic_charge_e": 1.06, "atoms_Å": "Ti 0.000 0.000 0.000; Br 0.927 -1.939 -0.820; Br 0.224 3.094 1.055; Br -0.859 -0.443 2.103; Br -1.415 0.864 -1.615; H 1.512 0.782 0.049; H 1.128 2.039 0.548"}}, "rates": {"method": "Transition-state theory for this one path, with no tunnelling or recrossing, for a free precursor molecule in 100 Pa of the co-reactant. It's capped where the step or its reverse would outrun the collisions of hard spheres 5 Å across. It's the forward rate alone, in the high-pressure limit, so a small molecule at a reactor's pressure can be far slower, and a surface far faster. The rates aren't checked against measurements, and an error of 10 kJ/mol changes one 8-fold at 300 °C. The methods share their entropies, whose error can be tenfold too, and isn't in the spread.", "200 °C": {"log10_of_the_rate_per_s": {"ωB97M-V": -13.5, "PBE0-D3(BJ)": -13.3, "r²SCAN-D4": -14.4, "ωB97M(2)": -15.7, "CCSD(T)": -14.7}, "spread_across_methods_in_powers_of_ten": 2.4, "in_ωB97M-V": {"set_by": "the saddle", "ΔH_kJ_per_mol": 164, "log10_of_the_prefactor_of_exp(−ΔH/RT)_per_s": 4.6}}, "300 °C": {"log10_of_the_rate_per_s": {"ωB97M-V": -10.3, "PBE0-D3(BJ)": -10.1, "r²SCAN-D4": -11.1, "ωB97M(2)": -12.1, "CCSD(T)": -11.3}, "spread_across_methods_in_powers_of_ten": 2.0, "in_ωB97M-V": {"set_by": "the saddle", "ΔH_kJ_per_mol": 163, "log10_of_the_prefactor_of_exp(−ΔH/RT)_per_s": 4.6}}, "400 °C": {"log10_of_the_rate_per_s": {"ωB97M-V": -8.1, "PBE0-D3(BJ)": -7.9, "r²SCAN-D4": -8.7, "ωB97M(2)": -9.5, "CCSD(T)": -8.9}, "spread_across_methods_in_powers_of_ten": 1.7, "in_ωB97M-V": {"set_by": "the saddle", "ΔH_kJ_per_mol": 163, "log10_of_the_prefactor_of_exp(−ΔH/RT)_per_s": 4.6}}}, "species": [{"species": "TiBr4", "name": "titanium tetrabromide", "formula": "Br4Ti", "spin": "singlet", "starts_relaxed": {"by the learned potential": 16, "by DFT, until clearly higher": 3}, "in_PBE0-D3(BJ)": {"bonds_to_the_centre": [{"ligand": "Br", "count": 4, "distances_Å": {"Ti–Br": 2.311}, "bond_order": 1.12, "relaxed_force_constant_N_per_m": 223, "ligand's_intrinsic_charge_e": -0.26}], "angles_degrees": {"Br–Ti–Br": [109, 110]}, "centre's_charge_e": {"intrinsic": 1.04, "Bader": 1.91}, "dipole_moment_D": 0.0, "highest_filled_level_eV": -8.73, "orbital_gap_eV": 5.1, "zero_point_energy_kJ_per_mol": 11.0, "entropy_at_298_K_J_per_mol_K": 387, "strongest_harmonic_infrared_bands_[cm⁻¹,km/mol]": [[399, 279]], "atoms_Å": "Ti 0.000 0.000 0.000; Br 1.681 -1.258 -0.967; Br 0.692 2.196 0.197; Br -0.484 -0.845 2.096; Br -1.889 -0.092 -1.327"}}, {"species": "H2", "name": "hydrogen", "formula": "H2", "smiles": "[H][H]", "spin": "singlet"}, {"species": "TiHBr3", "name": "tribromohydridotitanium", "formula": "HBr3Ti", "spin": "singlet", "starts_relaxed": {"by the learned potential": 16, "by DFT, until clearly higher": 3}, "in_PBE0-D3(BJ)": {"bonds_to_the_centre": [{"ligand": "H", "count": 1, "distances_Å": {"Ti–H": 1.659}, "bond_order": 0.87, "relaxed_force_constant_N_per_m": 192, "ligand's_intrinsic_charge_e": -0.21}, {"ligand": "Br", "count": 3, "distances_Å": {"Ti–Br": 2.309}, "bond_order": 1.11, "relaxed_force_constant_N_per_m": 222, "ligand's_intrinsic_charge_e": -0.28}], "angles_degrees": {"Br–Ti–Br": [116], "Br–Ti–H": [102]}, "centre's_charge_e": {"intrinsic": 1.06, "Bader": 1.88}, "dipole_moment_D": 0.32, "highest_filled_level_eV": -8.8, "orbital_gap_eV": 5.4, "zero_point_energy_kJ_per_mol": 24.6, "entropy_at_298_K_J_per_mol_K": 365, "strongest_harmonic_infrared_bands_[cm⁻¹,km/mol]": [[259, 4], [376, 108], [518, 129], [1835, 112]], "atoms_Å": "Ti 0.000 0.000 0.000; H -0.196 1.140 -1.189; Br 1.183 1.172 1.600; Br 1.174 -1.651 -1.109; Br -2.186 -0.513 0.543"}}, {"species": "HBr", "name": "hydrogen bromide", "formula": "HBr", "smiles": "Br", "spin": "singlet"}], "run_times": ["search over shapes, conformers and spins, with the learned potential OrbMol-v2, 4 runs (2 to 5 atoms): 10 to 13 s each on 4 vCPUs (AMD EPYC).", "PBE0-D3(BJ) relaxations and vibrations, in the DFT code, 4 runs (2 to 5 atoms): 3 to 389 s each on 4 vCPUs (AMD EPYC).", "single points in four functionals, with PBE0's charges and bond orders, in the DFT code, 4 runs (2 to 5 atoms): 10 to 121 s each on 4 vCPUs (AMD EPYC).", "CCSD(T) in a triple-zeta basis, and MP2 in a quadruple-zeta one, in the DFT code, 3 runs (5 to 7 atoms): 26 to 89 s each on 16 vCPUs (AMD EPYC).", "CCSD(T) in a triple-zeta basis, and MP2 in a quadruple-zeta one, in the DFT code, 2 runs (2 atoms): 3 s each on 4 vCPUs (AMD EPYC).", "search for the saddle point, with the learned potential OrbMol-v2 (7 atoms): 50 s on 4 vCPUs (AMD EPYC).", "PBE0-D3(BJ) saddle search and vibrations, in the DFT code (7 atoms): 706 s on 8 vCPUs (AMD EPYC).", "single points in four functionals, with PBE0's charges and bond orders, in the DFT code (7 atoms): 107 s on 8 vCPUs (Intel Xeon)."]}